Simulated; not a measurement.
{"formula": "KNpO2(NO3)3", "space_group": "C2/c", "property": "orbital make-up of the electronic states", "method": {"name": "r²SCAN+U (U = 1 eV on Np), with Löwdin's projections of the states", "program": "dft", "known_error": "We haven't tested it with a U on an f shell, and without a U another choice of orbitals often changes a share by 10 to 60% of itself, and typically moves a centre by 0.1 eV, or by 0.3 for an early metal's d and 0.7 for a metal's p."}, "notes": ["The DFT code projects the states on free atoms' orbitals, made orthogonal by Löwdin's method, and our own script averages over energy, so counts and shares are approximate.", "A shell's centre is the mean energy of the middle 80% of its filled states, over all its element's atoms, and its marks are the means around their 10% and 90% points. Its count includes its share of the bonds, so a formally empty shell has one too.", "What a shell has below the lowest energy that is counted, as in the 2s bands of N, O and F, is left out, so its count can be short.", "Energies are from the valence-band top, and states are counted down to −12 eV, or −17 for K 3p. A shell may have gaps between its marks, so its centre is a mean and needn't be a level. Weight in a distant band can pull a mark far out, and the centre too.", "The U lowers the filled states of the shell that it acts on and raises the empty ones, so these figures depend on its size.", "In reality the 5f states of Np are much changed by spin–orbit coupling and by correlation, which are left out, so their figures are only a rough guide.", "The shares of the highest filled and the lowest empty state are means over any states that are degenerate with them. Those within 0.3 eV can differ, since a flatter band nearby can outweigh that state.", "The rest of the states lies in shells that aren't named, such as most elements' outer s, or in no orbital, as between the atoms. Most metals' empty p shells aren't projected on, so their neighbours' counts and shares take in part of that weight.", "The d shell of Np is wide enough to take in part of the neighbours' states, so its weight in the filled states can be too high.", "The remaining notes are on the crystal's structure and ground state.", "The ground state's moments on neptunium are the spins alone, without the orbital moments that spin–orbit coupling brings. The real moments on neptunium, and their order, may be quite different, or they may vanish.", "With spin–orbit coupling a gap in r²SCAN+U is usually too narrow, so it needn't be nearer the real one than the gap without.", "r²SCAN+U can choose the wrong magnetic order, or give one to a crystal that really has none."], "caution": "The crystal's structure or ground state is in some doubt; see the notes after the results.", "structure": {"cell": {"a": 13.43, "b": 9.684, "c": 7.818, "beta": 115.92}, "sites": [["K", "4c", 0.25, 0.25, 0], ["Np", "4e", 0, 0.2313, 0.25], ["N", "4e", 0, 0.529, 0.25], ["N", "8f", 0.1649, 0.0784, 0.5703], ["O", "4e", 0, 0.6541, 0.25], ["O", "8f", 0.0686, 0.4587, 0.3895], ["O", "8f", 0.0959, 0.232, 0.1556], ["O", "8f", 0.098, 0.0193, 0.4171], ["O", "8f", 0.1501, 0.2076, 0.5795], ["O", "8f", 0.2374, 0.0157, 0.6985]], "relaxed_in": "r²SCAN+U (U = 1 eV on Np)", "starting_structure": "a calculated one from the Materials Project"}, "values": {"filled_shells": {"K 3p": {"electrons_per_atom": 6.0, "centre_eV": -11.01, "lower_mark_eV": -11.1, "upper_mark_eV": -10.8}, "Np 6d": {"electrons_per_atom": 1.6, "centre_eV": -3.82, "lower_mark_eV": -8.1, "upper_mark_eV": -1.6}, "Np 5f": {"electrons_per_atom": 3.7, "centre_eV": -1.51, "lower_mark_eV": -3.2, "upper_mark_eV": 0.0}, "N 2p": {"electrons_per_atom": 1.8, "centre_eV": -7.74, "lower_mark_eV": -8.1, "upper_mark_eV": -7.1}, "O 2p": {"electrons_per_atom": 4.4, "centre_eV": -3.03, "lower_mark_eV": -8.1, "upper_mark_eV": -0.9}}, "shares_within_0.3_eV_of_the_valence_band_top_percent": {"Np 5f": 90, "O 2p": 9}, "shares_within_0.3_eV_of_the_conduction_band_bottom_percent": {"Np 5f": 88, "O 2p": 10, "the rest": 1}, "shares_of_the_highest_filled_state_percent": {"Np 5f": 90, "O 2p": 10}, "shares_of_the_lowest_empty_state_percent": {"Np 5f": 97, "O 2p": 2, "the rest": 1}, "other_spins_edge_below_the_valence_band_top_eV": 0.5, "other_spins_edge_above_the_conduction_band_bottom_eV": 0.52, "top_and_bottom_have_opposite_spins": false}, "ground_state": {"method": "r²SCAN+U", "program": "dft", "energy_above_hull_meV_per_atom": 0, "magnetic_order": "ferromagnetic", "kind_of_order_is_decided_in_this_method": false}, "notes_on_the_results": {"notes": ["The highest energy at which K 3p holds most of the states is −10.68 eV, and the next band begins 0.40 eV above that.", "The remaining notes are on the crystal's structure and ground state.", "The crystal's relaxation began in space group R-3c with 32 atoms in the primitive cell, and didn't keep that symmetry.", "The magnetic order is undecided, since the lowest states are too close to rank with confidence.", "The electrons with a U may settle in several states, and this is the lowest that a search found in this cell. An order of f orbitals can distort a crystal far more here than it really does."]}, "run_times": {"this_property": ["r²SCAN+U single point with density of states (32 atoms, 4×4×4 k-mesh, 8×8×8 k-mesh for the density of states, spin-polarised): 3.1 min on 16 vCPUs (AMD EPYC)."]}}